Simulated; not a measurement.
{"formula": "VSiO(PO4)2", "space_group": "P4/ncc", "property": "surface energy and band edges", "of": {"face": "(1 1 0)", "terminations": ["V2O5 (out of V2O6), with P at 0.87 Å beneath it as cut", "O (out of V2O6), with P at 0.82 Å beneath it as cut"]}, "method": {"name": "r²SCAN+U (U = 1 eV on V) on a slab", "program": "dft"}, "notes": ["The cut shares one plane's atoms unevenly between the two sides, and a face that ends in a whole plane can have very different values.", "The cut breaks 6.0 V–O (1.98 Å) and 2.0 P–O (1.49 Å) bonds per nm², for the two new faces together.", "The slab's two sides differ, so its energy and stress are their means, and any pair of numbers is in the order of the terminations.", "With a U, the d or f electrons at a face may have several states, and no other was sought.", "The slab is bare and stoichiometric. A learned potential (PET-OMat) chose its cut.", "The remaining notes are on the crystal's structure and ground state.", "r²SCAN+U can choose the wrong magnetic order, or give one to a crystal that really has none.", "A U can give moments to a compound with one d electron that really has none, as it does the metal SrVO₃, and VO₂, whose ions really pair."], "caution": "Some of these results are doubtful; see the notes after them.", "structure": {"origin_choice": 2, "cell": {"a": 8.739, "c": 8.151}, "sites": [["V", "4c", 0.25, 0.25, 0.1445], ["Si", "4b", 0.75, 0.25, 0], ["P", "8f", 0.0706, 0.9294, 0.25], ["O", "4c", 0.25, 0.25, 0.4489], ["O", "16g", 0.0886, 0.0963, 0.6902], ["O", "16g", 0.1094, 0.6905, 0.6115]], "relaxed_in": "r²SCAN+U (U = 1 eV on V)", "starting_structure": "a measured one from the Crystallography Open Database", "slab": {"atoms": 156, "thickness_A": 18.5, "surface_cell": {"a": 8.15, "b": 12.36, "gamma": 90.0}}}, "values": {"mean_surface_energy_J_per_m2": null, "ionisation_energy_eV": null, "electron_affinity_eV": null}, "ground_state": {"method": "r²SCAN+U", "program": "dft", "energy_above_hull_meV_per_atom": 6, "magnetic_order": "antiferromagnetic", "kind_of_order_is_decided_in_this_method": false}, "notes_on_the_results": {"notes": ["As cut, the slab has an electric field inside, from a polar cut or from charge that passes between its sides, and it wasn't relaxed. Another termination of this face needn't have one. Such a field tilts a slab's levels, and makes its energy depend on its thickness. So its figures are unreliable, and none is given as a value.", "The remaining notes are on the crystal's structure and ground state.", "The magnetic order is undecided, since the lowest states are too close to rank with confidence.", "The gap depends on the order: in r²SCAN+U and on the same k-points, another state, with a net moment of 1.0 μB per formula unit, has a gap that is 0.11 eV narrower."], "on_the_method": {"known_error": "None applies, since it gives no value."}}, "run_times": {"this_property": ["The learned potential PET-OMat, first guess at the structure, which DFT may not use (52 atoms): 9 s on 4 vCPUs (AMD EPYC).", "The learned potential PET-OMat, screening and relaxations of candidate slabs, 6 runs: from 8 s (at most 96 atoms) to 18 min (at most 200 atoms, 9 faces) on 16 vCPUs (AMD EPYC), summing to 33 min.", "r²SCAN+U relaxation in a fixed cell, 9 runs (spin-polarised): from 74 s (52 atoms, 3×3×3 k-mesh, 6 steps) to 11 min (156 atoms, 6 k-points, cell with vacuum, 9 steps) on 16 vCPUs, summing to 44 min.", "r²SCAN+U relaxation in a fixed cell (156 atoms, 10 k-points, spin-polarised, cell with vacuum, 7 steps): 11 min on 32 vCPUs (AMD EPYC).", "r²SCAN+U single point, 13 runs (spin-polarised): from 21 s (52 atoms, 24 k-points) to 16 min (156 atoms, 21 k-points, cell with vacuum) on 16 vCPUs (AMD EPYC), summing to 50 min.", "r²SCAN+U single point (156 atoms, 35 k-points, spin-polarised, cell with vacuum): 17 min on 32 vCPUs (AMD EPYC).", "r²SCAN+U single point with band energies, 3 runs (spin-polarised): from 21 s (52 atoms, 3×3×3 k-mesh, bands at 1 k-point) to 11 min (156 atoms, 12 k-points, bands at 17 k-points, cell with vacuum) on 16 vCPUs (AMD EPYC), summing to 19 min.", "HSE06 single point with band energies (52 atoms, 3×3×3 k-mesh, bands at 2 k-points, spin-polarised): 97 s on 32 vCPUs (AMD EPYC).", "HSE06 single point (104 atoms, 4 k-points, spin-polarised, cell with vacuum): 1.7 h on 32 vCPUs (AMD EPYC).", "Together these used 111 vCPU-hours.", "These runs were for 4 cuts of its faces together."]}}